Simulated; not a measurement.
{"formula": "Ag2O(SO4)", "space_group": "C2/m", "property": "infrared spectrum", "method": {"name": "r²SCAN, from the harmonic vibrations at Γ and the Born charges", "program": "dft", "known_error": "In our tests of r²SCAN on 200 measured infrared and Raman lines of 41 crystals, half of the frequencies were within 1.6% and nine in ten within 7%, soft ones worst, but no intensity was compared with a measurement."}, "notes": ["By symmetry, the optical modes are 13Ag + 8Bg, seen in Raman spectra alone; and 10Au + 14Bu, seen in infrared spectra alone.", "Only a few kinds of bond are examined in naming a mode's motion, so it may also stretch others.", "The lines are at their harmonic, transverse frequencies. Stability away from Γ wasn't calculated. Intensities are areas, averaged over directions and for a mole of the formula as it's written. A relative one has the largest as 100, and is null where symmetry forbids the line. Brackets give the direction of the field that is absorbed. Only the main shares of the kinetic energy are given."], "caution": "Some of these results are doubtful; see the notes after them.", "structure": {"cell": {"a": 10.129, "b": 6.877, "c": 7.872, "beta": 121.15}, "sites": [["Ag", "4e", 0.25, 0.25, 0], ["Ag", "4i", 0.0937, 0, 0.2502], ["S", "4i", 0.4276, 0, 0.702], ["O", "4i", 0.1428, 0, 0.9879], ["O", "4i", 0.3382, 0, 0.7987], ["O", "4i", 0.3315, 0, 0.4847], ["O", "8j", 0.0285, 0.3211, 0.7579]], "relaxed_in": "r²SCAN", "starting_structure": "a calculated one from the Open Quantum Materials Database"}, "values": {"infrared_active_lines": 24, "strongest_line_cm-1": null}, "ground_state": {"method": "r²SCAN", "program": "dft", "energy_above_hull_meV_per_atom": 89, "magnetic_order": "none"}, "notes_on_the_results": {"notes": ["In r²SCAN the gap is only 0.06 eV, under our limit of 0.1 eV, below which the response to a field may not be converged. So the spectrum's numbers are only as calculated, and none but the number of lines counts as a value.", "The Born charges, as means over directions and each element's atoms, are 1.68 for Ag, 4.81 for S and −1.63 for O. A line's dipole needn't follow from the mean Born charges, since their principal values run from −1.39 to 4.42 for Ag, from 2.97 to 6.58 for S and from −4.69 to 4.54 for O.", "The remaining notes are on the crystal's structure and ground state.", "In r²SCAN, a gap as narrow as this crystal's is often half the real one, or less."]}, "run_times": {"this_property": ["r²SCAN DFPT Γ-point phonons, permittivity and Born charges with their ground state (16 atoms, 180 k-points, 486-point k-mesh for the density and further k-points of its own for the field's response): 13 min on 16 vCPUs (Intel Xeon)."]}}